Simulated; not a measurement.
{"formula": "YPdAl3", "space_group": "P2_1/m", "property": "electric field gradients and quadrupole couplings", "method": {"name": "r²SCAN", "program": "our DFT code", "known_error": "In our tests on 74 crystals, 83 quadrupole couplings of various elements lay typically 10% from the measured ones, and within 25% four times in five, though small ones can be far off."}, "notes": ["The gradients are for atoms at rest. Vzz is the tensor's principal value of largest size. A coupling is the size of eQVzz/h, for the isotope's tabulated quadrupole moment Q (Stone, IAEA, INDC(NDS)-0833, 2021). A site's number counts its element's sites in the structure's order.", "The gradient at Pd is what is left of large parts that cancel. In our repeats of gradients over 0.3 × 10²¹ V/m² that passed our other checks, our DFT code's and VASP's sizes differed by over a quarter at 3 of 36 sites of Pd and 12 of 55 of Pt."], "caution": "Some of these results are doubtful; see the notes after them.", "values": {"sites": {"Y": {"Vzz_1e21_V_per_m2": 5.62, "asymmetry": 0.35}, "Pd": {"Vzz_1e21_V_per_m2": 4.24, "asymmetry": 0.24, "isotope": "105Pd", "quadrupole_coupling_size_MHz": 67.6, "highest_NQR_line_MHz": 20.1}, "Al1": {"Vzz_1e21_V_per_m2": -2.51, "asymmetry": 0.25, "Vzz_axis": "towards a neighbouring Pd", "isotope": "27Al", "quadrupole_coupling_size_MHz": 8.9, "highest_NQR_line_MHz": 2.64}, "Al2": {"Vzz_1e21_V_per_m2": 1.86, "asymmetry": 0.88, "Vzz_axis": "at 48° to its shortest bond (to Pd)", "isotope": "27Al", "quadrupole_coupling_size_MHz": 6.58, "highest_NQR_line_MHz": 1.78}, "Al3": {"Vzz_1e21_V_per_m2": -1.66, "asymmetry": 0.33, "Vzz_axis": "at 52° to its shortest bond (to Pd)", "isotope": "27Al", "quadrupole_coupling_size_MHz": 5.89, "highest_NQR_line_MHz": 1.73}}}, "structure": {"cell": {"a": 6.768, "b": 4.173, "c": 6.846, "beta": 105.09}, "sites": [["Y", "2e", 0.193, 0.25, 0.1735], ["Pd", "2e", 0.4525, 0.25, 0.7377], ["Al", "2e", 0.076, 0.25, 0.6453], ["Al", "2e", 0.6609, 0.25, 0.4833], ["Al", "2e", 0.6751, 0.25, 0.0986]], "relaxed_in": "r²SCAN", "starting_structure": "a calculated one from the Alexandria database"}, "ground_state": {"method": "r²SCAN", "program": "our DFT code", "energy_above_hull_meV_per_atom": 56, "magnetic_order": "none"}, "notes_on_the_results": {"notes": ["By Löwdin's projections, Al1's p orbital along the axis of Vzz holds 0.82 electrons, and the two across it 0.72 each on average; Al2's p orbital along the axis of Vzz holds 0.67 electrons, and the two across it 0.78 each on average; Al3's p orbital along the axis of Vzz holds 0.84 electrons, and the two across it 0.74 each on average. These counts move charge from anions to cations, so they compare only between sites with like neighbours, and to about 0.03 electron. In our tests an imbalance of under 0.2 electron followed the gradient poorly.", "At Y and Pd, a coarser mesh of k-points may change the gradient by up to a quarter, or by 0.04 × 10²¹ V/m² where it is small.", "Where the asymmetry is near 1, Vzz's sign and axis say little.", "The remaining notes are on the crystal's structure and ground state.", "Another structure of this formula, one built by analogy with a form of YNiAl₃, in space group Pnma, lies 13 meV per atom below the crystal."]}, "run_times": {"this_property": ["Our DFT code, r²SCAN single point with electric field gradients, 2 runs (10 atoms): 18 s (960 k-points) and 20 s (2,112 k-points) on 16 vCPUs.", "Our DFT code, r²SCAN single point (10 atoms, 480 k-points): 9 s on 16 vCPUs (AMD EPYC).", "Together these used 13 vCPU-minutes."]}}